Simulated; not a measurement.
{"material": "P2₁3 CoSi(100) on Fm-3m Ir₂P(100)", "family": "joints between two conductors", "design": {"substrate": "Ir2P", "film": "CoSi", "fit": 1}, "method": "One abrupt interface between two stoichiometric slabs in vacuum, at 0 K, with the film strained to the substrate. Indices are on the axes of each space group's standard setting. Each crystal was relaxed beforehand in r²SCAN+rVV10 in VASP. The learned potential PET-MAD ranked its faces and endings, and with D3 chose the arrangement, and but for magnetic metals and some other magnets set the film's thinning and inner displacements and each slab's far face, which DFT holds as they are. r²SCAN+rVV10 in our DFT code (PAW, 480 eV, dipole correction) relaxed up to 6 Å on each side of the interface, and the same atoms of each slab alone, for up to three pairs of endings. The values are those of the pair with the highest work of separation less the cost of its two cuts, which is the potential's less what the bare slabs gain in DFT.", "check_against_measurements": {"summary": "The works were compared with published values for 30 pairs. The 6 pairs of solid elements, whose values rest on estimated surface energies, were 0.27 J/m² off (root mean square), but the 24 of a metal on a carbide, nitride or boride, mostly measured as liquid drops and then raised by 28% (the median by which the solid metals' calculated surface energies exceed their liquids' measured surface tensions), were 1.3 J/m² too high on average, and their differences hardly beat predicting none (1.15 against 1.26 J/m²). The work functions of 41 faces, nearly all of elements, were 0.31 eV off, and 0.11 eV too low on average. Works between other compounds, and the distance, are unchecked. About a fifth of the library was added after this comparison: most of its magnets, ordered alloys and semimetals, every crystal of over 24 atoms, and those with Pr, Nd or a noble gas.", "properties": {"work of separation": {"bar": "missed, with an error in a change of 1.18 J/m², against a bar of 0.45 and 1.44 for predicting no change", "least_change_taken_as_resolved": "1.45 J/m²"}, "contact potential": {"bar": "missed, with an error in a change of 0.41 eV, against a bar of 0.30 and 0.82 for predicting no change", "least_change_taken_as_resolved": "0.45 eV"}}}, "warnings": ["Nothing tests how far the two crystals would react in time, or whether this interface could be grown. Other faces, endings or oxygen contents can give very different values."], "substrate": {"formula": "Ir2P", "space_group": "Fm-3m", "lattice_lengths_A": [5.531, 5.531, 5.531], "face": "(100)", "cells_in_the_ending": 1, "outer_planes_before_relaxing": "Ir₂, P at 1.4 Å, Ir₂ at 2.8 Å", "on_the_relaxed_bare_face": "each element's outermost atom lies at a depth of 0.0 Å for Ir and 1.3 Å for P", "bare_work_function_eV": 5.11}, "film": {"formula": "CoSi", "space_group": "P2_13", "lattice_lengths_A": [4.376, 4.376, 4.376], "face": "(100)", "cells_in_the_ending": 1, "outer_planes_before_relaxing": "CoSi, CoSi at 0.9 Å, CoSi at 2.2 Å", "on_the_relaxed_bare_face": "each element's outermost atom lies at a depth of 0.0 Å for Si and 0.0 Å for Co", "note": "The lattice lengths are the unstrained crystal's, and the bare levels the strained film's.", "bare_work_function_eV": 4.6}, "fit": "4 cells of CoSi(100) on 5 of Ir₂P(100), with [001] along [01-3], in 76.5 Å² and 171 atoms; the film is strained by −0.1% and −0.1% in the plane and +0.2% along its normal", "values": {"work_of_separation_J_per_m2": 4.72, "shortest_distance_across_A": 2.26, "contact_potential_eV": -0.51}, "standard_errors": {}, "definitions": {"work_of_separation_J_per_m2": "The energy to part the interface into two relaxed slabs, with the film still strained.", "shortest_distance_across_A": "The shortest distance between an atom of the substrate and one of the film.", "contact_potential_eV": "The film's work function less the substrate's, on the bare faces that join."}, "search": ["the learned potential PET-MAD, with D3's dispersion, relaxed 32 placings of 2 pairs of endings, and has a work of separation of 4.90 J/m² for this one", "Ir₂P ends, before relaxing and in one cell of its face, in Ir₂, P at 1.4 Å, Ir₂ at 2.8 Å", "CoSi ends, before relaxing and in one cell of its face, in CoSi, CoSi at 0.9 Å, CoSi at 2.2 Å", "CoSi is chiral, and the search may have laid it in either hand"], "other_endings": [], "bonding": "shortest distance across 2.26 Å (Si–Ir, the film's atom first); contacts within 1.17 times their covalent radii and 0.7 Å of both atoms' shortest: Si–Ir 22.2 per nm² at 2.26–2.88 Å, Co–Ir 18.3 per nm² at 2.33–2.90 Å", "structure": {"cell_A": [[3.911, 7.822, 0.0], [-7.822, 3.911, 0.0], [0.0, 0.0, 40.32]], "symbols": "P Ir Ir P Ir Ir P Ir Ir P Ir Ir P Ir Ir P Ir Ir P Ir Ir P Ir Ir P Ir Ir P Ir Ir P Ir Ir P Ir Ir P Ir Ir P Ir Ir P Ir Ir P Ir Ir P Ir Ir P Ir Ir P Ir Ir P Ir Ir P Ir Ir P Ir Ir P Ir Ir P Ir Ir P Ir Ir Co Si Si Co Co Si Si Co Co Si Si Co Co Si Si Co Co Si Si Co Co Si Si Co Co Si Si Co Co Si Si Co Co Si Si Co Co Si Si Co Co Si Si Co Co Si Si Co Co Si Si Co Co Si Si Co Co Si Si Co Co Si Si Co Co Si Si Co Co Si Si Co Co Si Si Co Co Si Si Co Co Si Si Co Co Si Si Co Co Si Si Co Co Si Si Co", "substrate_atoms": 75, "positions_from_the_learned_potential_A": [[-1.96, 5.86, 7.25], [0.0, 5.86, 8.5], [-1.95, 7.82, 8.5], [-3.91, 7.82, 9.88], [-1.95, 7.82, 11.26], [-3.91, 5.87, 11.26], [-1.96, 5.87, 12.63], [-3.91, 5.87, 14.01], [-1.96, 7.82, 14.01], [-3.9, 7.82, 15.38], [-1.96, 7.81, 16.84], [-0.01, 5.87, 16.73], [-1.99, 5.85, 18.18], [-3.95, 5.74, 19.4], [-2.07, 7.78, 19.77], [-1.96, 9.78, 7.25], [0.0, 9.78, 8.5], [-5.86, 3.91, 8.5], [-7.82, 3.91, 9.88], [-5.86, 3.91, 11.26], [-3.91, 9.78, 11.26], [-1.96, 9.78, 12.63], [-3.91, 9.78, 14.01], [-5.87, 3.91, 14.01], [-0.01, 0.01, 15.39], [-5.89, 3.9, 16.73], [-0.01, 9.77, 16.78], [-1.99, 9.76, 18.18], [-3.93, 9.72, 19.65], [-5.83, 3.92, 19.42], [-5.87, 5.86, 7.25], [-3.91, 5.86, 8.5], [-5.86, 7.82, 8.5], [0.0, 3.91, 9.88], [-5.86, 7.82, 11.26], [0.0, 1.96, 11.26], [-5.87, 5.87, 12.63], [0.0, 1.96, 14.01], [1.96, 3.91, 14.01], [-0.02, 3.91, 15.4], [-5.87, 7.81, 16.72], [-3.91, 5.87, 16.71], [-5.87, 5.86, 18.1], [-0.08, 2.01, 19.78], [1.78, 3.87, 19.45], [1.96, 5.86, 7.25], [-3.91, 9.78, 8.5], [1.96, 7.82, 8.5], [0.0, 7.82, 9.88], [1.96, 7.82, 11.26], [0.0, 5.87, 11.26], [1.96, 5.87, 12.63], [-0.0, 5.87, 14.01], [1.96, 7.82, 14.01], [0.0, 7.83, 15.4], [1.97, 7.83, 16.72], [-3.91, 9.76, 16.8], [1.96, 5.8, 18.09], [-0.05, 5.91, 19.43], [1.94, 7.71, 19.36], [-1.96, 1.95, 7.25], [0.0, 1.95, 8.5], [-1.95, 3.91, 8.5], [-3.91, 3.91, 9.88], [-1.95, 3.91, 11.26], [-3.91, 1.96, 11.26], [-1.96, 1.96, 12.63], [-0.0, 9.78, 14.01], [-1.96, 3.91, 14.01], [-3.91, 3.9, 15.39], [-1.97, 3.9, 16.83], [-0.03, 1.97, 16.83], [-1.98, 1.97, 18.24], [-0.07, 9.57, 19.52], [-2.03, 3.89, 19.67], [1.93, 6.23, 33.01], [-3.57, 9.88, 33.07], [2.86, 8.21, 32.43], [-4.55, 7.98, 32.19], [-4.36, 10.38, 30.91], [-2.76, 8.59, 30.93], [-5.34, 8.36, 30.11], [-1.86, 10.52, 30.03], [1.9, 6.21, 28.78], [-3.62, 9.94, 28.74], [2.86, 8.23, 27.93], [-4.53, 8.01, 27.88], [-4.37, 10.37, 26.6], [-2.76, 8.6, 26.56], [-5.33, 8.35, 25.76], [-1.86, 10.53, 25.7], [1.9, 6.19, 24.47], [-3.61, 9.96, 24.38], [2.87, 8.25, 23.54], [-4.52, 8.03, 23.59], [-4.46, 10.34, 22.32], [-2.79, 8.56, 22.11], [-5.29, 8.46, 21.49], [-1.82, 10.41, 21.46], [-0.02, 2.32, 33.01], [-5.52, 5.97, 33.07], [0.9, 4.3, 32.43], [-6.5, 4.07, 32.19], [-6.32, 6.46, 30.91], [-4.72, 4.68, 30.93], [-7.29, 4.45, 30.11], [-3.81, 6.61, 30.03], [-0.05, 2.3, 28.78], [-5.58, 6.03, 28.74], [0.9, 4.32, 27.93], [-6.49, 4.1, 27.88], [-6.32, 6.46, 26.6], [-4.71, 4.69, 26.56], [-7.28, 4.44, 25.73], [-3.81, 6.61, 25.7], [-0.04, 2.28, 24.43], [-5.56, 6.0, 24.33], [0.92, 4.33, 23.57], [-6.48, 4.1, 23.49], [-6.34, 6.49, 22.27], [-4.92, 4.72, 21.75], [-7.66, 3.95, 20.87], [-3.85, 6.69, 21.52], [-1.98, 8.19, 33.01], [0.34, 7.93, 33.07], [-1.05, 10.17, 32.43], [-0.64, 6.02, 32.19], [-0.45, 8.42, 30.91], [1.15, 6.64, 30.93], [-1.42, 6.4, 30.11], [2.06, 8.57, 30.03], [-2.01, 8.16, 28.78], [0.29, 7.98, 28.74], [-1.05, 10.19, 27.93], [-0.62, 6.05, 27.88], [-0.45, 8.42, 26.6], [1.15, 6.65, 26.56], [-1.41, 6.4, 25.74], [2.06, 8.57, 25.69], [-2.0, 8.14, 24.45], [0.31, 7.97, 24.33], [-1.05, 10.19, 23.58], [-0.58, 6.05, 23.49], [-0.51, 8.39, 22.26], [1.03, 6.64, 21.79], [-1.46, 6.25, 21.39], [1.92, 8.69, 21.53], [-3.94, 4.28, 33.01], [-1.61, 4.02, 33.07], [-3.01, 6.26, 32.43], [-2.59, 2.11, 32.19], [-2.4, 4.51, 30.91], [-0.8, 2.73, 30.93], [-3.38, 2.49, 30.11], [0.1, 4.66, 30.03], [-3.97, 4.25, 28.78], [-1.66, 4.07, 28.74], [-3.01, 6.28, 27.93], [-2.58, 2.14, 27.88], [-2.41, 4.51, 26.6], [-0.8, 2.73, 26.56], [-3.37, 2.48, 25.76], [0.1, 4.66, 25.69], [-3.96, 4.23, 24.48], [-1.65, 4.09, 24.38], [-3.02, 6.26, 23.58], [-2.58, 2.19, 23.58], [-2.46, 4.51, 22.31], [-0.81, 2.67, 22.11], [-3.42, 2.7, 21.51], [0.17, 4.53, 21.41]], "relaxed_positions_A": [[-1.96, 5.86, 7.25], [0.0, 5.86, 8.5], [-1.95, 7.82, 8.5], [-3.91, 7.82, 9.88], [-1.95, 7.82, 11.26], [-3.91, 5.87, 11.26], [-1.96, 5.87, 12.63], [-3.91, 5.87, 14.01], [-1.96, 7.82, 14.01], [-3.89, 7.83, 15.38], [-1.93, 7.82, 16.89], [0.02, 5.87, 16.74], [-1.95, 5.85, 18.16], [-3.86, 5.75, 19.39], [-2.01, 7.85, 19.95], [-1.96, 9.78, 7.25], [0.0, 9.78, 8.5], [-5.86, 3.91, 8.5], [-7.82, 3.91, 9.88], [-5.86, 3.91, 11.26], [-3.91, 9.78, 11.26], [-1.96, 9.78, 12.63], [-3.91, 9.78, 14.01], [-5.87, 3.91, 14.01], [-0.0, 0.01, 15.39], [-5.87, 3.92, 16.74], [0.02, 9.78, 16.78], [-1.99, 9.82, 18.15], [-3.9, 9.72, 19.64], [-5.79, 3.96, 19.45], [-5.87, 5.86, 7.25], [-3.91, 5.86, 8.5], [-5.86, 7.82, 8.5], [0.0, 3.91, 9.88], [-5.86, 7.82, 11.26], [0.0, 1.96, 11.26], [-5.87, 5.87, 12.63], [0.0, 1.96, 14.01], [1.96, 3.91, 14.01], [-0.02, 3.9, 15.4], [-5.86, 7.82, 16.74], [-3.91, 5.89, 16.71], [-5.83, 5.87, 18.12], [-0.06, 2.02, 19.84], [1.8, 3.87, 19.48], [1.96, 5.86, 7.25], [-3.91, 9.78, 8.5], [1.96, 7.82, 8.5], [0.0, 7.82, 9.88], [1.96, 7.82, 11.26], [0.0, 5.87, 11.26], [1.96, 5.87, 12.63], [0.0, 5.87, 14.01], [1.96, 7.82, 14.01], [0.01, 7.83, 15.4], [1.99, 7.84, 16.72], [-3.9, 9.75, 16.8], [1.99, 5.8, 18.12], [-0.05, 5.94, 19.43], [1.96, 7.72, 19.37], [-1.96, 1.95, 7.25], [0.0, 1.95, 8.5], [-1.95, 3.91, 8.5], [-3.91, 3.91, 9.88], [-1.95, 3.91, 11.26], [-3.91, 1.96, 11.26], [-1.96, 1.96, 12.63], [0.0, 9.78, 14.01], [-1.96, 3.91, 14.01], [-3.9, 3.9, 15.39], [-1.96, 3.92, 16.86], [-0.0, 1.98, 16.87], [-1.96, 1.96, 18.24], [-0.09, 9.57, 19.52], [-2.03, 3.85, 19.77], [1.91, 6.24, 33.06], [-3.59, 9.88, 33.13], [2.83, 8.21, 32.48], [-4.57, 7.98, 32.25], [-4.38, 10.38, 30.97], [-2.78, 8.6, 30.99], [-5.36, 8.36, 30.17], [-1.88, 10.52, 30.09], [1.88, 6.21, 28.84], [-3.64, 9.94, 28.8], [2.84, 8.23, 27.98], [-4.56, 8.01, 27.94], [-4.39, 10.37, 26.66], [-2.78, 8.6, 26.61], [-5.35, 8.35, 25.81], [-1.87, 10.54, 25.75], [1.87, 6.19, 24.49], [-3.64, 9.96, 24.43], [2.86, 8.26, 23.58], [-4.56, 8.02, 23.62], [-4.48, 10.35, 22.36], [-2.83, 8.55, 22.17], [-5.32, 8.48, 21.52], [-1.86, 10.4, 21.47], [-0.05, 2.32, 33.06], [-5.55, 5.97, 33.13], [0.88, 4.3, 32.48], [-6.53, 4.07, 32.25], [-6.34, 6.47, 30.97], [-4.74, 4.68, 30.99], [-7.32, 4.45, 30.17], [-3.84, 6.61, 30.09], [-0.08, 2.3, 28.84], [-5.6, 6.03, 28.8], [0.88, 4.32, 27.98], [-6.51, 4.1, 27.94], [-6.35, 6.46, 26.66], [-4.74, 4.69, 26.61], [-7.3, 4.45, 25.78], [-3.83, 6.62, 25.75], [-0.07, 2.29, 24.45], [-5.59, 6.0, 24.37], [0.88, 4.32, 23.61], [-6.5, 4.1, 23.52], [-6.39, 6.51, 22.26], [-4.92, 4.69, 21.86], [-7.66, 3.93, 20.87], [-3.91, 6.68, 21.53], [-2.0, 8.19, 33.06], [0.32, 7.93, 33.13], [-1.08, 10.17, 32.48], [-0.66, 6.02, 32.25], [-0.47, 8.42, 30.97], [1.13, 6.64, 30.99], [-1.45, 6.4, 30.17], [2.03, 8.57, 30.09], [-2.04, 8.16, 28.84], [0.27, 7.98, 28.8], [-1.08, 10.19, 27.98], [-0.64, 6.05, 27.94], [-0.48, 8.42, 26.66], [1.13, 6.65, 26.61], [-1.44, 6.4, 25.79], [2.05, 8.58, 25.73], [-2.03, 8.15, 24.47], [0.28, 7.97, 24.38], [-1.09, 10.19, 23.61], [-0.63, 6.04, 23.53], [-0.52, 8.42, 22.27], [1.04, 6.63, 21.98], [-1.5, 6.18, 21.39], [1.91, 8.65, 21.54], [-3.96, 4.28, 33.06], [-1.64, 4.02, 33.13], [-3.03, 6.26, 32.48], [-2.62, 2.11, 32.25], [-2.43, 4.51, 30.97], [-0.83, 2.73, 30.99], [-3.4, 2.49, 30.17], [0.08, 4.66, 30.09], [-3.99, 4.25, 28.84], [-1.69, 4.07, 28.8], [-3.03, 6.28, 27.98], [-2.6, 2.14, 27.94], [-2.44, 4.51, 26.66], [-0.83, 2.74, 26.61], [-3.39, 2.48, 25.81], [0.08, 4.67, 25.74], [-4.0, 4.23, 24.51], [-1.69, 4.07, 24.43], [-3.04, 6.28, 23.62], [-2.62, 2.17, 23.59], [-2.54, 4.5, 22.36], [-0.87, 2.7, 22.09], [-3.45, 2.68, 21.52], [0.15, 4.57, 21.41]], "largest_force_eV_per_A": 0.056}, "run_times": ["structure search with the learned potential PET-MAD and D3 (171 atoms): 227 s on 16 vCPUs (Intel Xeon).", "r²SCAN+rVV10 relaxation of a slab in our DFT code, 3 runs (75 to 171 atoms): 65 to 460 s each on 16 vCPUs (AMD EPYC, Intel Xeon).", "r²SCAN+rVV10 single point of a slab in our DFT code, 3 runs (75 to 171 atoms): 85 to 721 s each on 16 vCPUs (Intel Xeon)."]}